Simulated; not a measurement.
{"formula": "In2GaBr3", "space_group": "Immm", "property": "spin–orbit splittings at the band edges", "method": {"name": "r²SCAN with spin–orbit coupling", "program": "dft", "known_error": "In our tests on 11 semiconductors with no atom heavier than tellurium, r²SCAN's split-off energies were typically 5% under the measured ones (in Carrier and Wei, arXiv:cond-mat/0403409), while its gaps are usually too narrow, and its spin splittings have had only one test against measurement (Sakano et al., arXiv:1205.3005)."}, "notes": ["The bands, and so the gap, were made self-consistent with spin–orbit coupling, with no atom moved.", "The crystal has an inversion, which with time reversal keeps every level twofold, so no band's spins are split.", "Coordinates of k are in the reciprocal axes of the conventional cell.", "The remaining notes are on the crystal's structure and ground state.", "The gap of a halide in r²SCAN+rVV10 is typically 25 to 35% too narrow, by our tests."], "structure": {"cell": {"a": 4.458, "b": 6.435, "c": 13.919}, "sites": [["In", "4i", 0, 0, 0.3316], ["Ga", "2a", 0, 0, 0], ["Br", "2d", 0.5, 0, 0.5], ["Br", "4j", 0.5, 0, 0.1537]], "relaxed_in": "r²SCAN+rVV10", "starting_structure": "a calculated one from the Alexandria database"}, "values": {"r²SCAN_gap_without_the_coupling_eV": 1.23, "r²SCAN_gap_with_the_coupling_eV": 1.21, "valence_top_at": "zone-boundary point k = (0, 0.5, 0.5)", "conduction_bottom_at": "zone-boundary point k = (0.5, 0.5, 0)", "valence_spin_splitting_meV": 0, "valence_spin_splitting_coefficient_α_eV_Å": 0, "conduction_spin_splitting_meV": 0, "conduction_spin_splitting_coefficient_α_eV_Å": 0}, "ground_state": {"method": "r²SCAN+rVV10", "program": "dft", "energy_above_hull_meV_per_atom": 122, "magnetic_order": "none"}, "notes_on_the_results": {"notes": ["Without the coupling, neither edge is a threefold level that lies clear of the other bands, so no split-off energy is given."]}, "run_times": {"this_property": ["r²SCAN single point, 2 runs (6 atoms): 5 s (48 k-points) and 10 s (192 k-points) on 4 vCPUs (Intel Xeon).", "r²SCAN single point with band energies, 2 runs (6 atoms, 48 k-points): 9 s (bands at 35 k-points) and 15 s (bands at 78 k-points) on 4 vCPUs (Intel Xeon).", "r²SCAN+SOC single point with band energies (6 atoms, 48 k-points, with a search for the band edges over many further k-points): 7 s on 16 vCPUs (Intel Xeon).", "Together these used 4.5 vCPU-minutes."]}}